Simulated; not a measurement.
{"formula": "ScZrB24", "space_group": "R-3m", "property": "plasma frequency and Fermi velocity", "method": {"name": "r²SCAN", "program": "The DFT code and BoltzTraP2 26.3.1", "known_error": "In our tests on 28 metals, its plasma frequencies missed the measured ones by 13% in the median and were mostly too high, most of all in the magnets Fe and FeSn, at 1.7 and 2.6 times the measured."}, "notes": ["BoltzTraP2 interpolated the bands from 2128 irreducible k-points. The sums over the Fermi surface are at 300 K, without spin–orbit coupling. The plasma frequency is Drude's, unscreened. All electrons are taken to have one mean free path λ, which isn't calculated. Correlations that make electrons heavier are left out."], "values": {"plasma_frequency_eV": 5.23, "rms_fermi_velocity_1e5_m_per_s": 9.64, "resistivity_times_mean_free_path_1e-16_ohm_m2": 17.6, "lowest_plasma_frequency_eV": 4.75, "highest_plasma_frequency_eV": 5.46, "resistivity_times_mean_free_path_along_best_axis_1e-16_ohm_m2": 16.3, "resistivity_times_mean_free_path_along_worst_axis_1e-16_ohm_m2": 20.9}, "structure": {"cell": {"a": 5.23, "c": 25.614}, "sites": [["Sc", "3a", 0, 0, 0], ["Zr", "3b", 0, 0, 0.5], ["B", "18h", 0.1129, 0.8871, 0.3065], ["B", "18h", 0.1131, 0.8869, 0.8065], ["B", "36i", 0.0002, 0.339, 0.7499]], "relaxed_in": "r²SCAN", "starting_structure": "a calculated one from the Alexandria database"}, "ground_state": {"method": "r²SCAN", "program": "dft", "energy_above_hull_meV_per_atom": 9, "magnetic_order": "none"}, "notes_on_the_results": {"notes": ["The plasma frequency is 5.46 eV in the ab plane and 4.75 along c, with a root mean square of 5.23. On their own k-mesh, these sums have 0.088 states per eV and atom at the Fermi level.", "The resistivity times λ is 16.3 × 10⁻¹⁶ Ω m² in the ab plane and 20.9 along c, with a harmonic mean of 17.6."]}, "run_times": {"this_property": ["r²SCAN single point with band energies, 10 runs (26 atoms, 256 k-points): from 7 s (bands at 48 k-points) to 25 s (bands at 1,064 k-points) on 16 vCPUs (AMD EPYC), summing to 2.8 min.", "BoltzTraP2, band interpolation and Boltzmann transport, 5 runs (26 atoms, 4 bands): from 9 s (132 irreducible k-points) to 30 s (2,128 irreducible k-points) on 4 vCPUs (Intel Xeon), summing to 70 s.", "Together these used 49 vCPU-minutes."]}}